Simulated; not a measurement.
{"title": "Electromigration: the electrons' wind on dissolved Hf as it jumps into a vacancy of Rh", "method": "Plane-wave PAW DFT, at 570 eV with a Fermi–Dirac smearing of 0.1 eV and no spin–orbit coupling, in a cell of 64 sites at the cold lattice. r²SCAN relaxed this named jump's ends, from shaken starts, and its path, by a nudged elastic band of five images, and searched its start and top for lower electronic states. Other routes through the crystal weren't searched here. On a spline through that band, and with no further relaxation, 9 images (half of them by symmetry) gave self-consistent Hamiltonians on 5×5×5 k-points, which the program projected on s, p and d orbitals on 2×2×2. The highest energy is that of a parabola through the top three. The wind is from our own script, and not from that program. It sets each Hamiltonian into the infinite crystal, solves for the scattered waves at the Fermi level (broadened by 0.06 eV) to all orders, fills them as a current would with one relaxation time for all, and sums their work on the atom and its yielding neighbours. Between images it interpolates the Hamiltonians by a cubic, and takes more points of that wherever the force peaks. PBEsol, RPBE and LAK take the same path, scaled to each one's own volume of the crystal, and start from the same spin state. This is a jump in the bulk, whereas atoms in a thin line mostly move along its boundaries and faces. LAK's energies aren't given.", "our tests": "From cells of 64 sites to ones of 108 or 125, r²SCAN's K changed by 1 to 11% for the own atoms of Al, Cu and Mo, by 9 µΩ·cm (over half of a value near zero) for Rh's, and by 40% for Ni in NiAl. From about 100 sites to twice as many, it changed by 7% for that jump and by 4% for one of Al in CuAl2. Twice as many images changed it by 2% or less for Mn in Cu and Nb in Al3Nb, by 3 and 12 µΩ·cm (17% and nearly all, of values near zero) for Ir in IrAl and Rh in RhSi, and by 6 to 48% for Co in Cu, Rh, Ir, W and Co2Si, whose electronic state seems to switch on the way. A band of 11 images changed it by at most 5% in five crooked jumps, and twice the broadening raised Mo's by 11%. On unrelaxed jumps in PBEsol, a rough second route through the program's own linear response gave the force at the top within about 15% in Cu and Al and 35% in Mo. The single relaxation time is untested, and matters most where electrons and holes nearly cancel.", "lab check": "This method missed its lab check. Against 14 firmly measured effective charges times resistivities, nearly all in noble or simple metals, the main method had the wrong sign in 1 (sodium, whose cold cell distorted), and erred by a factor of 1.7 on average, with a wrong sign counted as tenfold. Against 14 less certain ones it had the wrong sign in 4, and the factor was 3.3. In transition metals its sign was wrong in 3 of 4. Most measurements include the direct force, and laboratories differ severalfold. We found none for Ru, Mo, Rh, Ir, W or a compound.", "host": {"formula": "Rh", "structure": "fcc", "space group": "Fm-3m (225)", "a, b and c in r²SCAN, Å": [3.802, 3.802, 3.802]}, "jump": {"sites": "from the Rh site to another", "length, Å": 2.69, "in units of a, b and c": [0.0, 0.5, 0.5]}, "result": {"about": "K is the current's work over the whole jump, divided by the jump's length, the charge e and the current density. It's negative where the atom is pushed along the electrons' flow, towards the anode, and K over the metal's resistivity is the wind's part of this jump's effective charge Z*. The field's direct force isn't in it. An element's measured Z* combines all the jumps that carry it through the crystal, and a solute's also has the flow of vacancies around it.", "the wind's coefficient K, in µΩ·cm, for a current along the jump": {"r²SCAN": 65, "PBEsol": 68, "RPBE": 68, "LAK": 61}, "K with the Fermi level 0.05 eV lower and higher, in r²SCAN": [67, 63], "direction": "As calculated, with the current along the jump, the wind pushes it against the electrons' flow in each method, and their range is 11% of their mean. K's real sign may be the opposite, since this method often had the wrong sign against the few, uncertain measurements in transition metals.", "the size of its mean force at 10 MA/cm², in r²SCAN, eV/µm": 0.065, "the highest energy over the start, with no current, eV": {"r²SCAN": 1.05, "PBEsol": 1.05, "RPBE": 0.95}, "rates": {"about": "The common logarithm of (kT/h) exp(−E/kT), per second, for this jump once the vacancy is there, with the highest energy as E. The prefactor is assumed, so it may be a power of ten or two off. In our tests, larger cells changed such barriers by up to 7%, or by up to about 2.5 powers of ten at 105 °C.", "105 °C": {"r²SCAN": -1.1, "PBEsol": -1.1, "RPBE": 0.2}, "400 °C": {"r²SCAN": 5.3, "PBEsol": 5.3, "RPBE": 6.0}}}, "along the path, in r²SCAN": {"the atom's progress along the jump at each image, Å": [0.15, 0.41, 0.71, 1.03, 1.34, 1.66, 1.98, 2.27, 2.53], "energy at each image, eV": [0.0, 0.15, 0.51, 0.89, 1.05, 0.89, 0.51, 0.15, 0.0], "K in each stretch between images, µΩ·cm": [110, 86, 50, 55, 55, 51, 86, 110], "its nearest atoms in r²SCAN, Å": {"at the start": ["4 Rh at 2.67", "2 Rh at 2.71", "4 Rh at 2.77", "1 Rh at 2.82"], "at the top": ["4 Rh at 2.51", "4 Rh at 2.95"]}, "the whole defect's resistivity, µΩ·cm per at.%": {"by our script, with Ziman's formula, along the jump": {"at the start": 4.65, "at the middle image": 5.26}, "at the start, as a mean over directions": {"by that formula": 5.25, "by the program's own solver, in r²SCAN": 5.26}}}, "series": ["The electrons' wind on dissolved Hf in conductors for wiring", "The electrons' wind on atoms that jump 2.69 Å into a vacancy of Rh"], "structures, in r²SCAN": {"crystal": {"primitive vectors, Å": [[0.0, 1.9011, 1.9011], [1.9011, 0.0, 1.9011], [1.9011, 1.9011, 0.0]], "atoms, Å": ["Rh 0 0 0"], "supercell, in primitive vectors": [[4, 0, 0], [0, 4, 0], [0, 0, 4]]}, "the jump's two sites, Å": [[0.0, 0.0, 0.0], [0.0, 1.9011, 1.9011]], "the atom and its nearest at the start, from its first site": ["Hf 0 0.108 0.108", "Rh 1.952 1.921 0.007", "Rh 1.952 0.008 1.92", "Rh -1.952 0.008 1.921", "Rh -1.952 1.922 0.008", "Rh 0 -1.901 1.92", "Rh 0 1.92 -1.901", "Rh -1.904 -1.9 0.004", "Rh -1.904 0.004 -1.9", "Rh 1.904 0.004 -1.9", "Rh 1.904 -1.901 0.004", "Rh 0 -1.888 -1.888", "Rh 0 0.018 3.765", "Rh 0 3.765 0.018", "Rh -3.802 0 -0.001", "Rh 3.803 -0.001 -0.001", "Rh 0 -3.788 -0.001", "Rh 0 -0.001 -3.787"], "the atom and its nearest at the top, from its first site": ["Hf 0 0.95 0.95", "Rh 2.088 1.938 -0.037", "Rh 2.088 -0.037 1.937", "Rh -2.088 -0.037 1.938", "Rh -2.088 1.938 -0.036", "Rh 0 -1.852 1.873", "Rh 0 1.873 -1.852", "Rh 0 0.028 3.753", "Rh 0.001 3.753 0.028", "Rh -1.878 0.004 -1.853", "Rh -1.879 -1.854 0.004", "Rh 1.879 3.755 1.897", "Rh 1.878 1.897 3.754", "Rh -1.879 1.897 3.755", "Rh -1.879 3.755 1.897", "Rh 1.879 0.004 -1.854", "Rh 1.879 -1.854 0.004", "Rh 0 -1.875 -1.875", "Rh 0 3.776 3.776"]}, "run_times": ["r²SCAN relaxation of the perfect crystal (1 atoms): 4 s on 8 vCPUs (AMD EPYC).", "r²SCAN relaxations and nudged elastic band in the DFT code (63 atoms): 3,533 s on 16 vCPUs (Intel Xeon).", "r²SCAN single points along a jump, with their models in local orbitals, in the DFT code (63 atoms): 1,099 s on 16 vCPUs (Intel Xeon).", "PBEsol stresses of the perfect crystal, for its volume, in the DFT code (1 atoms): 6 s on 8 vCPUs (AMD EPYC).", "PBEsol single points along a jump, with their models in local orbitals, in the DFT code (63 atoms): 505 s on 16 vCPUs (AMD EPYC).", "RPBE stresses of the perfect crystal, for its volume, in the DFT code (1 atoms): 6 s on 8 vCPUs (AMD EPYC).", "RPBE single points along a jump, with their models in local orbitals, in the DFT code (63 atoms): 551 s on 16 vCPUs (AMD EPYC).", "LAK stresses of the perfect crystal, for its volume, in the DFT code (1 atoms): 7 s on 8 vCPUs (AMD EPYC).", "LAK single points along a jump, with their models in local orbitals, in the DFT code (63 atoms): 1,453 s on 16 vCPUs (Intel Xeon 6975P-C).", "r²SCAN residual resistivity in the DFT code (63 atoms): 168 s on 16 vCPUs (Intel Xeon)."]}